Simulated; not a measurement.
{"formula": "BaCr4S7", "space_group": "P2_1/c", "property": "effective masses", "method": {"name": "r²SCAN without spin–orbit coupling or phonons, as the bare bands' conductivity masses, averaged over each edge's carriers at 300 K", "program": "The DFT code and BoltzTraP2 26.3.1", "known_error": "We have no test on magnets, whose masses depend strongly on the functional."}, "notes": ["A carrier's mass is the harmonic mean over directions.", "The distance to the next band is the least at one k-point, among the states within 0.1 eV of the edge.", "The moments are held in their order, which a real crystal may have lost at 300 K. Another order, even of nearly the same energy, can halve or double a heavy mass.", "Values are capped at 50 mₑ. A heavier mass is only rough, and the interpolation's noise can make it far too light.", "The remaining notes are on the crystal's structure and ground state.", "r²SCAN can choose the wrong magnetic order, or give one to a crystal that really has none."], "caution": "The crystal's structure or ground state is in some doubt; see the notes after the results.", "structure": {"cell": {"a": 6.79, "b": 22.885, "c": 5.943, "beta": 89.97}, "sites": [["Ba", "4e", 0.1281, 0.1721, 0.1068], ["Cr", "4e", 0.1279, 0.5005, 0.2317], ["Cr", "4e", 0.3688, 0.7494, 0.1184], ["Cr", "4e", 0.3706, 0.6274, 0.7412], ["Cr", "4e", 0.3751, 0.0076, 0.2558], ["S", "4e", 0.1196, 0.062, 0.4168], ["S", "4e", 0.1279, 0.5555, 0.5866], ["S", "4e", 0.1365, 0.7005, 0.865], ["S", "4e", 0.3725, 0.5605, 0.0606], ["S", "4e", 0.3684, 0.6695, 0.3787], ["S", "4e", 0.3792, 0.0596, 0.9047], ["S", "4e", 0.3987, 0.2009, 0.6353]], "relaxed_in": "r²SCAN", "starting_structure": "a calculated one from the Materials Project"}, "values": {"electron_mass_mₑ": 2.5, "electron_masses_by_direction_mₑ": {"along c": 0.92, "along b": 9.7, "along a": "over 50"}, "electron_density_of_states_mass_mₑ": 3.1, "effective_density_of_conduction_states_at_300_K_per_cm3": 1.4e+20, "distance_to_the_next_conduction_band_of_its_spin_eV": 0.0, "hole_mass_mₑ": 2.6, "hole_masses_by_direction_mₑ": {"at 2° from c": 1.3, "along b": 4.8, "at 2° from the normal to the bc plane": 5.6}, "hole_density_of_states_mass_mₑ": 2.9, "effective_density_of_valence_states_at_300_K_per_cm3": 1.2e+20, "distance_to_the_next_valence_band_of_its_spin_eV": 0.0}, "ground_state": {"method": "r²SCAN", "program": "dft", "energy_above_hull_meV_per_atom": 8, "magnetic_order": "antiferromagnetic"}, "notes_on_the_results": {"notes": ["Electrons: 0.92 mₑ along c, 9.65 along b and 67 along a, with a harmonic mean of 2.49. Their density-of-states mass, with all bands and valleys, is 3.12 mₑ. At the edge's own wavevector, the next band of its spin lies 0.01 eV higher. Among the states within 0.1 eV of the edge, that vertical distance falls to zero.", "The magnetic cell is twice as large as the crystal's primitive cell. That folds the bands, so the next band can be the same one, brought from another wavevector.", "The remaining notes are on the crystal's structure and ground state.", "Without a U, the gap in r²SCAN of a compound with moments on an open d shell can be several times too narrow."]}, "run_times": {"this_property": ["r²SCAN single point with band energies, 11 runs (96 atoms, 24 k-points, spin-polarised): from 1.7 min (bands at 5 k-points) to 17 min (bands at 104 k-points) on 16 vCPUs (AMD EPYC), summing to 93 min.", "BoltzTraP2, band interpolation and Boltzmann transport (96 atoms, 46 bands, 187 irreducible k-points): 22 s on 4 vCPUs (Intel Xeon).", "Together these used 25 vCPU-hours."]}}